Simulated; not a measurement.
{"formula": "BiPCl", "space_group": "C2/m", "property": "effective masses", "method": {"name": "r²SCAN+rVV10 without spin–orbit coupling or phonons, as the bare bands' conductivity masses, averaged over each edge's carriers at 300 K", "program": "Our DFT code and BoltzTraP2 26.3.1", "known_error": "In our tests on two lead chalcogenides, of whose gaps spin–orbit coupling takes much, masses without it were about four times the measured ones or more."}, "notes": ["The layers lie in the ab plane.", "A carrier's mass is the harmonic mean over directions.", "The distance to the next band is the least at one k-point, among the states within 0.1 eV of the edge.", "Coordinates of k are in the reciprocal axes of the conventional cell.", "The remaining notes are on the crystal's structure and ground state.", "Without spin–orbit coupling, the gap in r²SCAN+rVV10 of a compound of Pb, Bi or Po can be far wider than the real one, as it is in PbTe and Bi₂Te₃.", "With spin–orbit coupling a gap in r²SCAN+rVV10 is usually too narrow, so it needn't be nearer the real one than the gap without."], "caution": "Some of these results are doubtful; see the notes after them.", "values": {"electron_mass_mₑ": 0.39, "electron_masses_by_direction_mₑ": {"along b": 0.21, "at 3° from [10−1]": 0.54, "at 13° from [101]": 1.1}, "electron_mass_within_layers_mₑ": 0.31, "electron_density_of_states_mass_mₑ": 0.48, "effective_density_of_conduction_states_at_300_K_per_cm3": 8.4e+18, "conduction_bottom_at": "zone-boundary point k = (0, 0, 0.5)", "distance_to_the_next_conduction_band_eV": 1.0, "hole_mass_mₑ": 0.64, "hole_masses_by_direction_mₑ": {"at 2° from a": 0.31, "along b": 1.2, "at 2° from the normal to the ab plane": 1.7}, "hole_mass_within_layers_mₑ": 0.49, "hole_density_of_states_mass_mₑ": 1.2, "effective_density_of_valence_states_at_300_K_per_cm3": 3.2e+19, "valence_top_at": "zone-boundary point k = (1, 0, −0.5)", "distance_to_the_next_valence_band_eV": 0.4}, "structure": {"cell": {"a": 9.558, "b": 4.172, "c": 8.039, "beta": 96.5}, "sites": [["Bi", "4i", 0.1736, 0, 0.2716], ["P", "4i", 0.3932, 0, 0.5292], ["Cl", "4i", 0.1279, 0, 0.8466]], "relaxed_in": "r²SCAN+rVV10", "starting_structure": "a calculated one from the Alexandria database"}, "ground_state": {"method": "r²SCAN+rVV10", "program": "our DFT code", "energy_above_hull_meV_per_atom": 0, "magnetic_order": "none"}, "repeats": [{"of": "a calculation of effective masses", "report": ["Carrier masses, on the structure that our DFT code relaxed, by BoltzTraP2 on VASP's bands in r²SCAN+rVV10 without spin–orbit coupling, whose gap is 0.73 eV. They are averaged over the carriers in all of a band edge's valleys at 300 K, with one relaxation time. Below, k is in the reciprocal axes of the conventional cell.", "Electrons, whose edge lies at the zone-boundary point k = (0, 0, 0.5): 0.21 mₑ along b, 0.54 at 3° from [10−1] and 1.11 at 13° from [101], with a harmonic mean of 0.39. Within the layers the mass runs from 0.21 mₑ along b to 0.65 along a, with a harmonic mean of 0.31. Their density-of-states mass, with all bands and valleys, is 0.48 mₑ. At the edge's own wavevector, the next band lies 1.17 eV higher. Among the states within 0.1 eV of the edge, that vertical distance falls to about 1.00 eV.", "Holes, whose edge lies at the zone-boundary point k = (1, 0, −0.5): 0.31 mₑ at 2° from a, 1.16 along b and 1.74 at 2° from the normal to the ab plane, with a harmonic mean of 0.64. Within the layers the mass runs from 0.31 mₑ along a to 1.16 along b, with a harmonic mean of 0.49. Their density-of-states mass, with all bands and valleys, is 1.17 mₑ. At the edge's own wavevector, the next band lies 0.46 eV lower. Among the states within 0.1 eV of the edge, that vertical distance falls to about 0.40 eV.", "Each run chooses its own uniform k-mesh, which here has 300 points, so part of any difference from another run may be the mesh's."], "run_times": {"this_calculation": ["BoltzTraP2, band interpolation and Boltzmann transport (6 atoms, 3 bands, 601 irreducible k-points): 9 s on 4 vCPUs (AMD EPYC)."]}}], "notes_on_the_results": {"notes": ["Spin–orbit coupling, which is left out, takes much of HSE06's gap, so the real masses may be far from these, and even several times lighter."]}, "run_times": {"this_property": ["Our DFT code, r²SCAN+rVV10 single point with band energies, 2 runs (6 atoms, 160 k-points): 10 s (bands at 1 k-point) and 18 s (bands at 86 k-points) on 4 vCPUs (Intel Xeon).", "Our DFT code, r²SCAN+rVV10 single point with band energies, 4 runs (6 atoms, 160 k-points): from 4 s (bands at 288 k-points) to 9 s (bands at 320 k-points) on 16 vCPUs, summing to 26 s.", "BoltzTraP2, band interpolation and Boltzmann transport (6 atoms, 3 bands, 601 irreducible k-points): 6 s on 4 vCPUs (AMD EPYC).", "Together these used 9.2 vCPU-minutes."]}}